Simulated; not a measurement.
{"reaction": "Ag(hfac)(OH2) → Ag(hfac) + H2O", "what": "Loss of OH2 from aqua(hexafluoroacetylacetonato)silver as a neutral molecule, in the gas", "ligands": {"hfac": "hexafluoroacetylacetonato", "OH2": "aqua"}, "about": "Each species is calculated as one uncharged molecule in vacuum, in its lowest form found, whatever its form in a real solid, liquid or vapour. Molecules are chosen to fill series, and some have never been made.", "series": ["Loss of L from Ag(hfac)L as a neutral molecule, in the gas"], "method": {"program": "The DFT code, in Gaussian basis sets, with all electrons and scalar relativity (X2C).", "structures": "Shapes, conformers and spins were searched with the learned potential OrbMol-v2. The lowest few of each spin were then relaxed in PBE0-D3(BJ), which also gave the harmonic vibrations. That used x2c-TZVPPall on C and H, and the energies' basis on other atoms.", "energies": "Single points on those structures, each with a search for lower electronic states, in x2c-TZVPPall (quadruple zeta from K on) with added diffuse functions, and with no counterpoise correction. Open shells are unrestricted, and so is a singlet where that lowers it. Each species has the spin that is lowest in ωB97M-V, which is the main method. ωB97M(2) is a double hybrid. Its second-order term can fail badly for a partly filled d shell, above all in the first row.", "CCSD(T)": "On restricted Hartree–Fock orbitals, in x2c-TZVPPall, plus MP2's change on going to x2c-QZVPPall with added diffuse functions. Hf to Hg instead have cc-pwCVTZ-PP and cc-pwCVQZ-PP, with core potentials. The valence is correlated, with any shells just under it, and the rest is frozen. It isn't extrapolated to a complete basis.", "thermal_terms": "An ideal gas at 1 bar, of rigid rotors with PBE0-D3(BJ)'s unscaled harmonic vibrations. The entropy of modes under about 100 cm⁻¹ is damped by Grimme's formula. Only one conformer counts, so entropies and free energies of floppy molecules are rough. All the methods share these terms, and the spin–orbit shift.", "charges_and_bond_orders": "Intrinsic charges and spin populations come from the DFT code's own form of intrinsic atomic orbitals, and bond orders are Wiberg–Mayer indices in similar orbitals.", "spin_orbit_coupling": "Its shift is that of self-consistent two-component PBE0, in a triple-zeta basis with spin–orbit core potentials on heavy atoms. A light degenerate radical has its first-order lowering instead, and a free F, Cl or Br atom has its hydride's shift plus that lowering (an atom's from the DFT code's built-in PBE atom)."}, "check_against_measurements": "This reaction counts as unchecked, as the check had too few cases like it. On 25 measured binding enthalpies of neutral ligands (mostly CO on transition metals, and amines and ethers on group 13), ωB97M-V is off by a mean of 13 kJ/mol (12%), and misses the marks that were set beforehand.", "check_of_the_search": "Of 139 random reactions that were searched again, with 2.5 times the effort and other random starts, 0 of 263 species and 2 of 32 saddles came out over 4 kJ/mol lower. The largest fall in a barrier was 41 kJ/mol (13%). The reaction enthalpies moved by a mean of 0.1 kJ/mol (0.04%). That leaves out 1 whose repeat hadn't ended.", "products_less_reactants": {"enthalpy_at_298_K_kJ_per_mol": {"ωB97M-V": 57.9, "PBE0-D3(BJ)": 58.5, "r²SCAN-D4": 67.9, "ωB97M(2)": 59.7, "CCSD(T)": 58.2}, "agreement": "The 5 values agree on its sign. They span 10 kJ/mol, or 17% of ωB97M-V's.", "its_parts_kJ_per_mol": {"ωB97M-V electronic energy": 64.9, "spin–orbit shift": 0.1, "PBE0-D3(BJ) zero-point energy": -8.9, "heating to 298 K": 1.8}, "PBE0-D3(BJ)_entropy_at_298_K_J_per_mol_K": 123, "ωB97M-V_Gibbs_energy_at_1_bar_kJ_per_mol": {"298 K": 21, "500 K": -5, "700 K": -31}, "D3(BJ)_dispersion's_part_of_PBE0's_value_kJ_per_mol": 5.1}, "the_broken_bond_in_PBE0-D3(BJ)": {"ligand": "OH2", "distances_Å": {"Ag–O": 2.288}, "bond_order": 0.19, "relaxed_force_constant_N_per_m": 51, "ligand's_intrinsic_charge_e": 0.06, "ligand's_Bader_charge_e": 0.08, "electronic_energy_to_part_the_unrelaxed_fragments_kJ_per_mol": 73, "their_relaxation_afterwards_kJ_per_mol": {"the rest": -7, "the ligand": 0}}, "ceilings_on_the_rate": {"method": "A rough ceiling, as no path was searched: the equilibrium constant, times the rate at which the two products would rejoin if every collision of hard spheres 5 Å across did so, and at most kT/h. A barrier to rejoining, a change of spin or the need to line up makes the real rate lower, perhaps by powers of ten. It's the forward rate alone, in the high-pressure limit, so a small molecule at a reactor's pressure can be far slower, and a surface far faster. The rates aren't checked against measurements, and an error of 10 kJ/mol changes one 8-fold at 300 °C. The methods share their entropies, whose error can be tenfold too, and isn't in the spread.", "200 °C": {"log10_of_the_rate_per_s": {"ωB97M-V": 10.2, "PBE0-D3(BJ)": 10.1, "r²SCAN-D4": 9.1, "ωB97M(2)": 10.0, "CCSD(T)": 10.1}, "spread_across_methods_in_powers_of_ten": 1.1, "in_ωB97M-V": {"set_by": "the products' parting", "ΔH_kJ_per_mol": 56, "log10_of_the_prefactor_of_exp(−ΔH/RT)_per_s": 16.3}}, "300 °C": {"log10_of_the_rate_per_s": {"ωB97M-V": 11.3, "PBE0-D3(BJ)": 11.2, "r²SCAN-D4": 10.4, "ωB97M(2)": 11.1, "CCSD(T)": 11.2}, "spread_across_methods_in_powers_of_ten": 0.9, "in_ωB97M-V": {"set_by": "the products' parting", "ΔH_kJ_per_mol": 55, "log10_of_the_prefactor_of_exp(−ΔH/RT)_per_s": 16.3}}, "400 °C": {"log10_of_the_rate_per_s": {"ωB97M-V": 12.0, "PBE0-D3(BJ)": 12.0, "r²SCAN-D4": 11.3, "ωB97M(2)": 11.9, "CCSD(T)": 12.0}, "spread_across_methods_in_powers_of_ten": 0.8, "in_ωB97M-V": {"set_by": "the products' parting", "ΔH_kJ_per_mol": 53, "log10_of_the_prefactor_of_exp(−ΔH/RT)_per_s": 16.2}}}, "species": [{"species": "Ag(hfac)(OH2)", "name": "aqua(hexafluoroacetylacetonato)silver", "formula": "C5H3AgF6O3", "spin": "singlet", "starts_relaxed": {"by the learned potential": 48, "by DFT, until clearly higher": 5}, "in_PBE0-D3(BJ)": {"bonds_to_the_centre": [{"ligand": "hfac", "count": 1, "binds": "by 2 of its 2 possible donor atoms", "distances_Å": {"Ag–O": [2.149, 2.39]}, "sum_of_those_bonds'_orders": 0.35, "ligand's_intrinsic_charge_e": -0.8}, {"ligand": "OH2", "count": 1, "distances_Å": {"Ag–O": 2.288}, "bond_order": 0.19, "relaxed_force_constant_N_per_m": 51, "ligand's_intrinsic_charge_e": 0.06}], "angles_degrees": {"O–Ag–O": [73, 86, 158]}, "centre's_charge_e": {"intrinsic": 0.73, "Bader": 0.72}, "dipole_moment_D": 5.68, "highest_filled_level_eV": -7.25, "orbital_gap_eV": 5.13, "zero_point_energy_kJ_per_mol": 239.9, "entropy_at_298_K_J_per_mol_K": 555, "strongest_harmonic_infrared_bands_[cm⁻¹,km/mol]": [[1186, 505], [1233, 431], [1563, 342], [1588, 425], [1719, 448]], "atoms_Å": "Ag 0.000 0.000 0.000; F -2.609 0.871 4.218; C -1.538 1.653 4.053; F -0.953 1.793 5.244; F -1.970 2.858 3.670; C -0.616 1.056 2.966; O -1.175 0.921 1.867; C 0.698 0.750 3.344; C 1.691 0.203 2.532; C 3.068 -0.047 3.186; F 3.126 0.311 4.471; F 3.376 -1.345 3.115; F 4.013 0.634 2.535; O 1.682 -0.140 1.330; H 0.970 0.956 4.366; O -2.117 0.500 -0.708; H -2.373 0.804 0.175; H -2.741 -0.187 -0.951"}}, {"species": "Ag(hfac)", "name": "(hexafluoroacetylacetonato)silver", "formula": "C5HAgF6O2", "spin": "singlet", "spins_tried": ["singlet", "triplet"], "starts_relaxed": {"by the learned potential": 30, "by DFT, until clearly higher": 5}, "in_PBE0-D3(BJ)": {"bonds_to_the_centre": [{"ligand": "hfac", "count": 1, "binds": "by 2 of its 2 possible donor atoms", "distances_Å": {"Ag–O": [2.201, 2.201]}, "sum_of_those_bonds'_orders": 0.43, "ligand's_intrinsic_charge_e": -0.78}], "angles_degrees": {"O–Ag–O": [90]}, "centre's_charge_e": {"intrinsic": 0.79, "Bader": 0.75}, "dipole_moment_D": 4.75, "highest_filled_level_eV": -7.44, "orbital_gap_eV": 4.45, "zero_point_energy_kJ_per_mol": 174.4, "entropy_at_298_K_J_per_mol_K": 490, "strongest_harmonic_infrared_bands_[cm⁻¹,km/mol]": [[1191, 674], [1233, 418], [1286, 344], [1548, 425], [1709, 413]], "atoms_Å": "Ag 0.000 0.000 0.000; F 0.811 1.097 5.278; C 1.409 0.657 4.170; F 1.887 -0.562 4.426; F 2.444 1.461 3.922; C 0.475 0.608 2.939; O 1.060 0.189 1.920; C -0.845 1.024 3.128; C -1.854 1.063 2.161; C -3.243 1.563 2.616; F -4.158 0.613 2.410; F -3.295 1.901 3.906; F -3.596 2.635 1.904; O -1.836 0.755 0.952; H -1.114 1.347 4.119"}}, {"species": "H2O", "name": "water", "formula": "H2O", "smiles": "O", "spin": "singlet"}], "run_times": ["search over shapes, conformers and spins, with the learned potential OrbMol-v2, 3 runs (3 to 18 atoms): 13 to 113 s each on 4 vCPUs (AMD EPYC, Intel Xeon).", "PBE0-D3(BJ) relaxations and vibrations, in the DFT code, 2 runs (15 to 18 atoms): 1,056 to 1,339 s each on 8 vCPUs (AMD EPYC).", "single points in four functionals, with PBE0's charges and bond orders, in the DFT code, 2 runs (15 to 18 atoms): 303 to 338 s each on 8 vCPUs (AMD EPYC).", "PBE0-D3(BJ) relaxations and vibrations, in the DFT code (3 atoms): 7 s on 4 vCPUs (AMD EPYC).", "single points in four functionals, with PBE0's charges and bond orders, in the DFT code (3 atoms): 13 s on 4 vCPUs (AMD EPYC).", "PBE0 single points without and with spin–orbit coupling, in the DFT code, 2 runs (15 to 18 atoms): 24 to 49 s each on 8 vCPUs (AMD EPYC).", "CCSD(T) in a triple-zeta basis, and MP2 in a quadruple-zeta one, in the DFT code, 2 runs (15 to 18 atoms): 36 to 37 s each on one H200.", "PBE0 single points without and with spin–orbit coupling, in the DFT code (3 atoms): 3 s on 4 vCPUs (AMD EPYC).", "CCSD(T) in a triple-zeta basis, and MP2 in a quadruple-zeta one, in the DFT code (3 atoms): 3 s on 4 vCPUs (AMD EPYC).", "PBE0-D3(BJ) single points of the two unrelaxed fragments, in the DFT code (15 atoms): 32 s on 8 vCPUs (AMD EPYC)."]}